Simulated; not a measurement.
{"formula": "K2HgZn3F12", "space_group": "C2/m", "property": "relaxed structure and formation energy", "method": {"name": "r²SCAN", "program": "dft", "known_error": "On oxides and halides in our tests, it missed measured formation enthalpies by 0.07 eV per atom and volumes by 1% on average. Its competing phases and elements may have used any of our builds. Put on one zero, their energies agreed within 0.13 meV per atom in nine of ten, but about one magnetic run in fifty ended in another state."}, "notes": ["A learned potential took the relaxation's first steps, and DFT finished it. No distortion of lower symmetry was looked for, except any that an order of spins or orbitals brings, so the crystal may be unstable against one.", "The values with spin–orbit coupling rest on a further run, with no atom moved and the spins started along c. All the others leave it out.", "The hull is built from a list of measured and predicted phases of these elements, in the same method. Most of those were relaxed by a learned potential and then loosely by DFT, which in a few left the potential's cell as it was.", "The states at the Fermi level are averaged over about 0.1 eV.", "A label such as Zn1 counts that element's sites, in the structure's order.", "The formation energy is relative to bcc K, solid Hg, hcp Zn and F₂ molecules.", "Our list of phases has no other structure of this formula, so none was compared.", "Without a U, r²SCAN can turn an insulating oxide or halide with moments into a metal.", "r²SCAN can give a metal moments that are too large, or that the real one lacks, and can choose the wrong order."], "caution": "Some of these results are doubtful; see the notes after them.", "values": {"formation_energy_eV_per_atom": -2.262, "energy_above_hull_meV_per_atom": 47, "cohesive_energy_eV_per_atom": 3.21, "band_gap_eV": 0.0, "states_at_fermi_level_per_eV_per_atom": 0.24, "unenhanced_sommerfeld_coefficient_mJ_per_K2_per_mol_of_atoms": 0.57, "density_g_per_cm3": 4.18, "volume_Å3_per_atom": 15.51, "magnetic_order": "ferromagnetic", "kind_of_order_is_decided_in_this_method": false, "net_moment_μB_per_formula_unit": 1.79, "formation_energy_with_spin_orbit_eV_per_atom": -2.264, "band_gap_with_spin_orbit_eV": 0.0, "states_at_fermi_level_with_spin_orbit_per_eV_per_atom": 0.24, "dimensions_of_bonding": 3, "is_polar": false, "nearest_neighbours_Å": {"Zn–F": 1.91, "Hg–F": 2.06, "K–F": 2.86}, "neighbours": {"K": "9 F at 2.86 to 3.35 Å [4 more F at 3.59 to 3.64 Å]", "Hg": "6 F (2 at 2.06 and 4 at 2.30 Å)", "Zn1 and Zn2": "6 F at 1.91 to 2.09 Å [ZnF₆ octahedron, angles 83 to 97°]", "F1": "1 Hg at 2.06 Å and 1 Zn at 2.09 Å (Hg–F–Zn 125°)", "F2": "2 Zn at 1.92 Å (141° apart) and 1 K at 2.95 Å", "F3": "2 Zn at 1.91 and 1.98 Å (142° apart) and 2 K at 3.22 and 3.35 Å", "F4": "1 Zn at 1.98 Å, 1 Hg at 2.30 Å (Zn–F–Hg 118°) and 2 K at 2.86 and 2.88 Å"}, "shortest_distances_of_other_pairs_Å": {"Zn–Zn": 3.63, "Hg–Zn": 3.67, "K–Zn": 3.75, "K–K": 3.79}, "lowest_mixture_of_other_formulas": [{"formula": "K3Zn5F15", "space_group": "P4/mbm", "share_of_atoms": 0.511, "formation_energy_eV_per_atom": -2.546, "structure_is_by_analogy": true}, {"formula": "KHgF4", "space_group": "I4/mcm", "share_of_atoms": 0.267, "formation_energy_eV_per_atom": -1.938, "structure_is_by_analogy": true}, {"formula": "ZnF2", "space_group": "P4_2/mnm", "share_of_atoms": 0.167, "formation_energy_eV_per_atom": -2.591, "structure_is_from": "the Materials Project"}, {"formula": "HgF4", "space_group": "P2_1/c", "share_of_atoms": 0.056, "formation_energy_eV_per_atom": -1.067, "structure_is_from": "our own calculations"}], "energy_above_that_mixture_meV_per_atom": 47}, "structure": {"cell": {"a": 12.768, "b": 7.258, "c": 7.372, "beta": 125.19}, "sites": [["K", "4i", 0.4354, 0, 0.6952], ["Hg", "2a", 0, 0, 0], ["Zn", "2c", 0, 0, 0.5], ["Zn", "4e", 0.25, 0.25, 0], ["F", "4i", 0.0912, 0, 0.3382], ["F", "4i", 0.2872, 0, 0.1059], ["F", "8j", 0.1144, 0.1922, 0.6865], ["F", "8j", 0.1158, 0.2618, 0.0547]], "relaxed_in": "r²SCAN", "before_relaxation": {"source": "a calculated one from the Alexandria database", "space_group": "R-3m", "cell": {"a": 7.469, "c": 18.145}, "sites": [["K", "6c", 0, 0, 0.378], ["Hg", "3a", 0, 0, 0], ["Zn", "9d", 0.5, 0, 0.5], ["F", "18h", 0.1309, 0.8691, 0.1747], ["F", "18h", 0.156, 0.844, 0.9456]]}}, "notes_on_the_results": {"notes": ["The crystal's relaxation began in space group R-3m with 18 atoms in the primitive cell, and didn't keep that symmetry.", "Through its 6 F, Hg shares corners with 6 Zn. Through its 6 F, each Zn shares corners with 2 Hg and 4 Zn (Zn–F–Zn 141 to 142°). That count leaves out K.", "The magnetic order is undecided, since the lowest states are too close to rank with confidence.", "Its Fermi level lies about 0.5 eV below a gap of about 3.6 eV, with 2 holes between them for every 18 atoms."]}, "run_times": {"relaxation_and_ground_state": ["The learned potential PET-MAD, first guess at the structure, which DFT may not use (18 atoms): 11 s on 4 vCPUs (AMD EPYC).", "r²SCAN single point, 7 runs (18 atoms): from 11 s (4×4×4 k-mesh, light settings) to 35 s (50 k-points, spin-polarised) on 4 vCPUs (Intel Xeon), summing to 2.5 min.", "r²SCAN single point, 14 runs (spin-polarised): from 7 s (36 atoms, 32 k-points, light settings) to 97 s (18 atoms, 7×7×7 k-mesh) on 16 vCPUs (Intel Xeon), summing to 7.3 min.", "r²SCAN relaxation, 10 runs (spin-polarised): from 25 s (18 atoms, 5×5×5 k-mesh, 6 steps) to 10 min (72 atoms, 128 k-points, 7 steps) on 16 vCPUs, summing to 29 min.", "r²SCAN single point with band energies, 2 runs (18 atoms, 7×7×7 k-mesh, spin-polarised): 31 s (bands at 6 k-points) and 77 s (bands at 239 k-points) on 16 vCPUs (Intel Xeon).", "r²SCAN single point with density of states (18 atoms, 4×4×4 k-mesh, 8×8×8 k-mesh for the density of states, spin-polarised): 19 s on 16 vCPUs (Intel Xeon).", "r²SCAN+SOC single point with density of states (18 atoms, 4×4×4 k-mesh, 8×8×8 k-mesh for the density of states): 3.1 min on 16 vCPUs (Intel Xeon).", "Together these used 11 vCPU-hours."]}}